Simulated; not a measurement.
{"formula": "CaAg2TiS4", "space_group": "I-42m", "property": "electric field gradients and quadrupole couplings", "method": {"name": "r²SCAN", "program": "dft", "known_error": "In our tests on 74 crystals, 83 quadrupole couplings of various elements lay typically 10% from the measured ones, and within 25% four times in five, though small ones can be far off."}, "notes": ["The gradients are for atoms at rest. Vzz is the tensor's principal value of largest size. A coupling is the size of eQVzz/h, for the isotope's tabulated quadrupole moment Q (Stone, IAEA, INDC(NDS)-0833, 2021).", "The remaining notes are on the crystal's structure and ground state.", "r²SCAN puts Cu's and Ag's filled d levels too high, so such a compound's gap is typically 0.6 to 1.1 eV too narrow, and can close."], "caution": "Some of these results are doubtful; see the notes after them.", "values": {"sites": {"Ag": {"Vzz_1e21_V_per_m2": 0.97, "asymmetry": 0.0}, "Ca": {"Vzz_1e21_V_per_m2": 3.05, "asymmetry": 0.0, "isotope": "43Ca", "quadrupole_coupling_size_MHz": 3.01, "highest_NQR_line_MHz": 0.645}, "Ti": {"Vzz_1e21_V_per_m2": 0.63, "asymmetry": 0.0, "Vzz_axis": "along c", "isotope": "49Ti", "quadrupole_coupling_size_MHz": 3.79, "highest_NQR_line_MHz": 0.812}, "S": {"Vzz_1e21_V_per_m2": -3.29, "asymmetry": 0.92, "isotope": "33S", "quadrupole_coupling_size_MHz": 5.52, "highest_NQR_line_MHz": 3.13}}}, "structure": {"cell": {"a": 6.052, "c": 10.598}, "sites": [["Ag", "4d", 0, 0.5, 0.25], ["Ca", "2a", 0, 0, 0], ["Ti", "2b", 0, 0, 0.5], ["S", "8i", 0.218, 0.218, 0.3775]], "relaxed_in": "r²SCAN", "starting_structure": "a calculated one from the Alexandria database"}, "ground_state": {"method": "r²SCAN", "program": "dft", "energy_above_hull_meV_per_atom": 69, "magnetic_order": "none"}, "notes_on_the_results": {"notes": ["Where the asymmetry is near 1, Vzz's sign and axis say little."]}, "run_times": {"this_property": ["r²SCAN single point with electric field gradients (8 atoms, 200 k-points): 13 s on 4 vCPUs (AMD EPYC)."]}}